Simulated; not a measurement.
{"formula": "Fe2CoGe", "space_group": "P4/mmm", "property": "magnetic ground state among collinear orders", "method": {"name": "r²SCAN", "program": "dft", "known_error": "On metals of V to Ni other than oxides and halides in our tests, it told rightly whether a magnet has a net moment or is an antiferromagnet in 82 of 96, made strong magnets' net moments 14% too large on average, and gave moments to 13 of 22 that have no magnetic order. Its competing phases and elements may have used any of our builds. Put on one zero, their energies agreed within 0.13 meV per atom in nine of ten, but about one magnetic run in fifty ended in another state."}, "notes": ["The moments are spins alone, and a site's is that within a sphere whose radius is about 0.4 of its atom's shortest bond.", "Moments that are too large can reverse the polarisation's sign, as they do in iron.", "r²SCAN puts the magnetic metals Cr, Fe and Co too low in energy beside many of their compounds, so one that has been made can seem unstable, most of all where that element is among its competing phases.", "In our tests r²SCAN made most magnetic metals' net moments too large, a few by over half. A weak moment can be several times too large, and even a large one may not be real."], "caution": "Some of these results are doubtful; see the notes after them.", "structure": {"cell": {"a": 3.607, "c": 3.755}, "sites": [["Fe", "2e", 0, 0.5, 0.5], ["Co", "1a", 0, 0, 0], ["Ge", "1c", 0.5, 0.5, 0]], "relaxed_in": "r²SCAN", "starting_structure": "a calculated one from the Alexandria database"}, "values": {"magnetic_order": "ferromagnetic", "kind_of_order_is_decided_in_this_method": true, "net_moment_μB_per_formula_unit": 7.26, "magnetisation_T": 1.73, "site_moments_μB": {"Fe": 2.88, "Co": 1.81, "Ge": -0.08}, "spin_polarisation_at_fermi_level_percent": -45, "list_of_orders": [{"order": "parallel spins", "energy_meV_per_magnetic_atom": 0}, {"order": "spins opposed in none of the Fe–Fe pairs at 2.55 Å, half of the Co–Fe pairs at 2.60 Å and all of the Fe–Fe pairs at 3.75 Å (1.4 μB on Co)", "energy_meV_per_magnetic_atom": 92}, {"order": "spins opposed in 1/4 of the Fe–Fe pairs at 2.55 Å, 1/4 of the Co–Fe pairs at 2.60 Å and half of the Fe–Fe pairs at 3.75 Å", "energy_meV_per_magnetic_atom": 101}, {"order": "spins opposed in all of the Fe–Fe pairs at 2.55 Å, half of the Co–Fe pairs at 2.60 Å and none of the Fe–Fe pairs at 3.75 Å", "energy_meV_per_magnetic_atom": 279}]}, "measured": ["Measured on Fe2CoGe (F-43m): saturation moment per atom 1.25 μB (polycrystal, 5 K, SQUID magnetometry at 5 T)."], "ground_state": {"method": "r²SCAN", "program": "dft", "energy_above_hull_meV_per_atom": 91}, "notes_on_the_results": {"notes": ["By their coarse meshes of k-points, the list's energies can be several meV off.", "The polarisation is averaged over about 0.1 eV, and is negative since it favours the minority spin.", "Another structure of this formula, one built by analogy with a form of Fe₂CoSi, in space group F-43m, lies 43 meV per atom below the crystal.", "This is the lowest state found from 11 collinear starts. The list's distances and energies, per Fe or Co atom, are from rougher runs with fewer k-points, on the structure relaxed from parallel spins. With the two compared states relaxed and with the full k-points, the best other state lies 67 meV per Fe or Co atom higher. The list leaves out further states, from +151 up.", "The best other state, which lay at +92 meV per Fe or Co atom in the rougher runs, has relaxed into a structure that differs from the ground state's by shifts of up to 0.10 Å. A start with parallel spins that is relaxed from there reaches no clearly lower form."]}}